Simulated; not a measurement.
{"series": "Guests put into the same voids of amorphous Ti₄₂C₁₇N₄₁, in which only the guest changes", "guest": "Au", "host": "amorphous Ti₄₂C₁₇N₄₁", "what": "One extra Au atom, put in turn into each cell's roomiest void and the roomiest that lies 4.5 Å or more from that, and the lowest way that was found out of the place in which it comes to rest. That can be the site of a host atom, which it has pushed away. These are single hops, often uphill or with neighbours moving too, and not a path across the film.", "method": "Plane-wave PAW DFT in our DFT code, in neutral cells at the host's own lattice, with a Gaussian smearing of 0.1 eV and no vibrational terms. r²SCAN relaxed the atoms to about 0.025 eV/Å, and ran climbing-image elastic bands to 0.06, at the one k-point (¼, ¼, ¼) and without the program's default test that a top has only one unstable direction. Its energies are single points with a search for lower electronic states, on a shifted 2×2×2 mesh, with a smooth cutoff centred on 510 eV, and are extrapolated to no smearing. PBEsol and RPBE have the same structures, scaled to the host's volume in that functional, with no relaxation or search of their own, so a very low barrier can come out negative. They start from r²SCAN's state, or for a foreign guest from V to Ni afresh, with a moment on it.", "search": "The learned potential PET-MAD-S 1.6 let the guest fall, up to six times, to any lower state that it found within 2 Å or behind a barrier under 0.3 eV. It then pulled it in up to 16 directions until it rested in a well 2 Å or more away, and relaxed up to six of those paths. r²SCAN ran up to four of the lowest. From r²SCAN's start, another learned potential then made bands to up to 32 points around the guest, and r²SCAN ran up to three of the lowest. Where r²SCAN met a lower start, both searches proposed again from there, for up to six rounds in all. r²SCAN's lowest band from the last start that moves the guest 1.8 Å or more is given, with any that ends in a well preferred. In 1 of the voids a like guest's result pointed to a much lower path or site, so its path, or its whole structure with this guest in its place, was tried too, with more rounds from any lower start. ", "definitions": "The solution energy is the cell's with the guest, less the host's and that of an atom of the guest's element. Where the host relaxed to a lower state once the guest was taken out, that state is the reference (host_settled_by_eV). The barrier is the path's top over its start, and the top over the element is the sum of those two. Any settling of the glass along the path counts in its top and end. An element's reference is its crystal, relaxed in each functional: face-centred cubic Au. A rate is (kT/h) exp(−barrier/kT), with that prefactor assumed, for a guest that is already at the start. It ignores the hop back, and so is no rate of diffusion. Neighbours lie within 0.45 Å of the sum of the two covalent radii. Charges and volumes are Bader's, and are null where the program warned of unstable basins at or beside the guest, and for Be, whose charges proved erratic. Moments are Hirshfeld's, and in a host that is otherwise no magnet a small one on the cell alone may be an artefact. atoms_near lists those within 3.6 Å of the guest, by their x, y and z from it in Å. band is at the one k-point, and gives each image's distance of the guest from its start in Å, and its energy in eV. Of the other bands, an unfinished one was usually stopped as too high, so its top is no saddle, and one to no well ends under 0.05 eV below its top. band's_warnings are the program's own codes. estimated_change_at_a_relaxed_volume_eV comes from the pressures and the bulk modulus, and isn't included in any value.", "lab_check": "This missed its check. It rests on three loose measurements of Cu's activation energy, with a mark of 25% on average. The last probably includes the energy of solution, and our mean top over the element is 58% under it. We found no value that we could use for amorphous Ta–N, Ta–Si–N, Ti–Si–N, W–N or a carbide. In 32 scored cases in metallic glasses the same barrier was on average 53% off, and too low in all. So these single hops' barriers and rates shouldn't be taken for those of long-range diffusion. No solution energy was checked.", "known_errors": "Sites differ, so in nitrides and carbides a case's mean solution energy has a standard error of about 0.24 eV (34% of its typical size), and its mean barrier one of 0.23 eV (18%). In other hosts those are 0.16 eV (26%) and 0.18 eV (16%). A missed path leaves a barrier too high, and a missed site leaves a solution energy too high and usually its barrier too low. A settling of the glass that no run exposed counts as binding, and leaves a solution energy too low. The later rounds of the search lowered the first round's top by over 0.1 eV in 161 of 791 voids. In 5% of hops the motion across the top is chiefly the host's, so the barrier of the guest's own step may differ. In 15 cases, a search twice as hard from another seed moved 90 solution energies by a mean of 0.24 eV (31% of their mean size): 22 down and 14 up by over 0.1 eV, and at worst by 2.0. It moved 88 barriers by a mean of 0.29 eV (22% of their mean size): 22 down and 24 up by over 0.1 eV, and at worst by 2.5. It moved those 15 cases' mean barriers by a mean of 0.16 eV (12% of their mean size). Going from the one k-point to the mesh moved 1309 barriers of voids and vacancies by a mean of 0.05 eV (5% of their mean size), and a 3×3×3 mesh then moved 16 voids' barriers by a mean of 0.02 eV (1% of their mean size). VASP's r²SCAN, on the same structures, differed from 23 barriers by a mean of 0.005 eV (0.5% of their mean size). The test of a top's order left 13 voids' barriers unchanged, 12 of them in metallic glasses. Three more, in trial cells of nitrides, gave no comparison, as the repeat found a lower start. No larger cell was tried.", "the_host": {"cells": "3 periodic cells with no surface, chosen from four or five for a low energy and no strong Bragg peak, though so small a cell can be partly ordered or demixed. Learned potentials quenched them from the melt (NEP89, under 1 GPa, at about 100 K/ps; PET-MAD-S 1.6 at about 800 K/ps), with springs to keep hot anions from pairing. The learned PET-MAD-S 1.6 annealed each briefly and kept whichever of 380 or more local disturbances, swaps of unlike atoms among them, lowered it, and r²SCAN relaxed it to about zero stress. Such a glass can still settle further, and a deposited film can be more porous, less pure or crystalline.", "atoms_in_a_cell": {"C": 20, "N": 50, "Ti": 50}, "in_r²SCAN_without_spin": {"density_g_cm3": 4.28, "one_cell's_rough_bulk_modulus_GPa": 150, "states_at_the_Fermi_level_per_eV_and_atom": 0.25, "mean_Bader_charges_e": {"C": -0.75, "N": -1.59, "Ti": 1.89}}}, "over_the_voids": {"solution_energy_eV": {"count": 6, "mean": {"r²SCAN": 1.31, "PBEsol": 1.03, "RPBE": 1.43}, "r²SCAN's_range": [0.76, 1.78], "r²SCAN's_standard_error": 0.15, "methods'_agreement_beyond_0.05_eV": {"on_each_member's_sign": {"agree": 6, "disagree": 0}, "on_each_pair's_order": {"agree": 8, "disagree": 0, "too_close_to_tell": 7}}}, "barrier_eV": {"count": 6, "mean": {"r²SCAN": 1.17, "PBEsol": 1.14, "RPBE": 1.01}, "r²SCAN's_range": [0.68, 2.92], "r²SCAN's_standard_error": 0.36, "methods'_agreement_beyond_0.05_eV": {"on_each_member's_sign": {"agree": 6, "disagree": 0}, "on_each_pair's_order": {"agree": 11, "disagree": 1, "too_close_to_tell": 3}}}, "top_over_the_element_eV": {"count": 6, "mean": {"r²SCAN": 2.48, "PBEsol": 2.17, "RPBE": 2.45}, "r²SCAN's_range": [1.94, 3.69], "r²SCAN's_standard_error": 0.26, "methods'_agreement_beyond_0.05_eV": {"on_each_member's_sign": {"agree": 6, "disagree": 0}, "on_each_pair's_order": {"agree": 12, "disagree": 2, "too_close_to_tell": 1}}}}, "voids": [{"cell": 1, "solution_energy_eV": {"PBEsol": 1.12, "RPBE": 1.64}, "end_over_start_eV": {"PBEsol": 0.62, "RPBE": 0.26}, "log10_of_the_hop's_rate_per_s": {"100 °C": {"r²SCAN": 3.6, "PBEsol": -0.6, "RPBE": 3.2, "spread": 4.2}, "400 °C": {"r²SCAN": 8.0, "PBEsol": 5.7, "RPBE": 7.8, "spread": 2.3}}, "host_settled_by_eV": {"r²SCAN": 0.24}, "in_r²SCAN": {"start's_distance_from_the_void_Å": 1.1, "at_the_start": {"neighbours": {"C": {"count": 1, "shortest_Å": 2.05, "mean_Å": 2.05}, "N": {"count": 2, "shortest_Å": 2.18, "mean_Å": 2.3}, "Ti": {"count": 5, "shortest_Å": 2.63, "mean_Å": 2.96}}, "charge_e": 0.09, "volume_Å³": 20.1, "moment_μB": 0.0, "atoms_near": "C -1.31 0.78 -1.37; N 1.46 -1.15 1.14; N -0.30 1.73 1.66; Ti 0.53 -1.13 -2.31; Ti 1.64 0.48 2.18; N -0.69 -2.52 -0.98; C -1.60 1.91 1.40; C -1.08 0.31 -2.72; C -2.24 1.67 -1.00; Ti 2.89 -0.61 -0.37; N 2.33 0.23 -1.96; Ti 0.99 -3.01 0.11; C -2.48 2.05 0.35; Ti -1.91 -2.58 0.60; N -2.31 -0.83 2.19; N 1.01 2.82 -1.77; C 3.25 0.97 0.88"}, "host_atoms_displaced_over_1_Å_at_the_start": {"N": 1}, "rise_in_the_cell's_pressure_on_insertion_GPa": 0.59, "estimated_change_at_a_relaxed_volume_eV": {"solution_energy": -0.02, "barrier": -0.03}, "at_the_top": {"neighbours": {"N": {"count": 1, "shortest_Å": 2.46, "mean_Å": 2.46}, "Ti": {"count": 5, "shortest_Å": 2.69, "mean_Å": 2.88}}, "charge_e": -0.46, "volume_Å³": 24.7, "moment_μB": 0.0}, "moving_most_across_the_top": "Ti, 2.7 Å from the guest", "at_the_end": {"neighbours": {"Ti": {"count": 4, "shortest_Å": 2.69, "mean_Å": 2.8}}, "charge_e": -0.51, "volume_Å³": 25.6, "moment_μB": 0.0}, "jump_Å": 2.3, "neighbours_left_behind": 6, "other_atoms_that_moved_over_1_Å": ["Ti 2.0", "N 1.9", "N 1.3", "N 1.2"], "band": [[0.0, 0.0], [0.0, 0.04], [0.1, 0.14], [0.4, 0.42], [0.8, 0.38], [0.9, 0.45], [1.4, 0.58], [1.8, 0.51], [2.0, 0.69], [2.1, 0.35], [2.3, 0.21]], "other_bands'_tops_eV": ["1.57 (unfinished)", "1.59 (unfinished)", "1.76 (unfinished)", "1.95 (unfinished)"], "moved_with_spin": false, "rise_in_the_cell's_pressure_from_start_to_top_GPa": 0.45}}, {"cell": 1, "solution_energy_eV": {"r²SCAN": 1.5, "PBEsol": 1.08, "RPBE": 1.61}, "barrier_eV": {"r²SCAN": 1.11, "PBEsol": 1.22, "RPBE": 1.04}, "top_over_the_element_eV": {"r²SCAN": 2.61, "PBEsol": 2.3, "RPBE": 2.65}, "end_over_start_eV": {"r²SCAN": 0.75, "PBEsol": 0.87, "RPBE": 0.7}, "log10_of_the_hop's_rate_per_s": {"100 °C": {"r²SCAN": -2.2, "PBEsol": -3.6, "RPBE": -1.1, "spread": 2.5}, "400 °C": {"r²SCAN": 4.8, "PBEsol": 4.0, "RPBE": 5.4, "spread": 1.4}}, "host_settled_by_eV": {"r²SCAN": 0.27}, "in_r²SCAN": {"start's_distance_from_the_void_Å": 0.6, "at_the_start": {"neighbours": {"N": {"count": 3, "shortest_Å": 2.0, "mean_Å": 2.18}, "Ti": {"count": 6, "shortest_Å": 2.72, "mean_Å": 2.81}}, "charge_e": 0.11, "volume_Å³": 18.6, "moment_μB": 0.0, "atoms_near": "N -0.24 -1.98 -0.19; N 0.27 1.98 0.36; N -2.03 -0.10 1.45; C -0.96 1.17 -2.24; Ti -1.33 1.77 1.58; Ti 1.46 1.94 -1.26; Ti -1.28 -1.01 -2.21; Ti 1.52 -1.85 -1.39; Ti -1.30 -1.91 1.71; Ti 1.80 1.81 1.67; C 2.39 -1.80 0.59; C 2.03 -1.40 1.86; N -2.98 -0.45 -1.04; N 0.40 1.27 2.93; N 2.96 1.46 0.05; N -0.36 2.30 -2.49; Ti 0.83 -0.51 3.40; C 0.51 -1.24 -3.32"}, "host_atoms_displaced_over_1_Å_at_the_start": {"N": 1}, "rise_in_the_cell's_pressure_on_insertion_GPa": 1.36, "estimated_change_at_a_relaxed_volume_eV": {"solution_energy": -0.06, "barrier": -0.03}, "at_the_top": {"neighbours": {"C": {"count": 2, "shortest_Å": 2.08, "mean_Å": 2.19}, "N": {"count": 2, "shortest_Å": 2.21, "mean_Å": 2.36}, "Ti": {"count": 5, "shortest_Å": 2.58, "mean_Å": 2.87}}, "charge_e": -0.05, "volume_Å³": 19.9, "moment_μB": 0.0}, "moving_most_across_the_top": "the guest", "at_the_end": {"neighbours": {"C": {"count": 2, "shortest_Å": 1.99, "mean_Å": 2.17}, "N": {"count": 1, "shortest_Å": 1.99, "mean_Å": 1.99}, "Ti": {"count": 5, "shortest_Å": 2.62, "mean_Å": 2.79}}, "charge_e": -0.04, "volume_Å³": 20.4, "moment_μB": 0.0}, "jump_Å": 2.38, "neighbours_left_behind": 6, "other_atoms_that_moved_over_1_Å": [], "band": [[0.0, 0.0], [0.3, 0.18], [0.8, 0.54], [1.3, 0.85], [1.7, 1.16], [2.1, 0.95], [2.4, 0.8]], "other_bands'_tops_eV": ["1.16", "1.16", "1.20", "1.20", "1.62 (unfinished)", "1.71 (unfinished)"], "moved_with_spin": false, "rise_in_the_cell's_pressure_from_start_to_top_GPa": 0.32}}, {"cell": 2, "solution_energy_eV": {"r²SCAN": 0.76, "PBEsol": 0.76, "RPBE": 0.93}, "barrier_eV": {"r²SCAN": 2.92, "PBEsol": 2.59, "RPBE": 2.35}, "top_over_the_element_eV": {"r²SCAN": 3.69, "PBEsol": 3.36, "RPBE": 3.28}, "end_over_start_eV": {"r²SCAN": 2.63, "PBEsol": 2.33, "RPBE": 2.05}, "log10_of_the_hop's_rate_per_s": {"100 °C": {"r²SCAN": -26.6, "PBEsol": -22.1, "RPBE": -18.8, "spread": 7.8}, "400 °C": {"r²SCAN": -8.7, "PBEsol": -6.3, "RPBE": -4.4, "spread": 4.3}}, "in_r²SCAN": {"start's_distance_from_the_void_Å": 0.5, "at_the_start": {"neighbours": {"N": {"count": 1, "shortest_Å": 2.49, "mean_Å": 2.49}, "Ti": {"count": 9, "shortest_Å": 2.6, "mean_Å": 3.08}}, "charge_e": -0.62, "volume_Å³": 24.7, "moment_μB": 0.0}, "host_atoms_displaced_over_1_Å_at_the_start": {"N": 1}, "rise_in_the_cell's_pressure_on_insertion_GPa": 1.42, "estimated_change_at_a_relaxed_volume_eV": {"solution_energy": -0.06, "barrier": -0.41}, "at_the_top": {"neighbours": {"C": {"count": 1, "shortest_Å": 2.06, "mean_Å": 2.06}, "N": {"count": 2, "shortest_Å": 2.33, "mean_Å": 2.38}, "Ti": {"count": 8, "shortest_Å": 2.49, "mean_Å": 2.92}}, "charge_e": -0.1, "volume_Å³": 19.5, "moment_μB": 0.0, "atoms_near": "C 0.81 1.62 0.97; N 0.38 -1.12 -2.00; N -1.89 -1.49 -0.30; Ti -1.15 2.21 0.08; Ti 2.09 -1.20 -0.94; N 1.12 -2.29 0.49; N 1.45 0.91 1.96; Ti -0.36 -2.48 -0.82; N -1.89 1.04 1.77; Ti -1.90 -0.36 -2.11; Ti 2.66 1.32 0.07; N -2.54 1.44 -1.28; Ti -2.92 -0.64 1.18; Ti -0.35 1.56 2.88; Ti 1.17 0.27 -3.09; N 2.69 0.61 -1.89; N -0.17 3.36 -1.11"}, "moving_most_across_the_top": "the guest", "at_the_end": {"neighbours": {"C": {"count": 1, "shortest_Å": 2.05, "mean_Å": 2.05}, "N": {"count": 1, "shortest_Å": 2.09, "mean_Å": 2.09}, "Ti": {"count": 7, "shortest_Å": 2.45, "mean_Å": 2.77}}, "charge_e": -0.27, "volume_Å³": 19.1, "moment_μB": 0.0}, "jump_Å": 3.66, "neighbours_left_behind": 9, "other_atoms_that_moved_over_1_Å": ["Ti 1.4", "N 1.1", "N 1.0"], "band": [[0.0, 0.0], [0.2, 0.36], [0.2, 0.56], [0.3, 0.84], [0.3, 0.85], [0.3, 0.88], [0.7, 1.29], [1.4, 1.79], [2.1, 2.73], [2.9, 2.96], [3.7, 2.65]], "other_bands'_tops_eV": ["4.61", "3.39 (unfinished)", "3.42 (unfinished)"], "proposed_paths_that_gave_no_band": 1, "moved_with_spin": false, "rise_in_the_cell's_pressure_from_start_to_top_GPa": 2.75}}, {"cell": 2, "solution_energy_eV": {"r²SCAN": 1.4, "PBEsol": 1.06, "RPBE": 1.61}, "barrier_eV": {"r²SCAN": 0.68, "PBEsol": 0.66, "RPBE": 0.65}, "top_over_the_element_eV": {"r²SCAN": 2.09, "PBEsol": 1.72, "RPBE": 2.26}, "end_over_start_eV": {"r²SCAN": 0.28, "PBEsol": 0.24, "RPBE": 0.26}, "log10_of_the_hop's_rate_per_s": {"100 °C": {"r²SCAN": 3.7, "PBEsol": 4.0, "RPBE": 4.1, "spread": 0.4}, "400 °C": {"r²SCAN": 8.0, "PBEsol": 8.2, "RPBE": 8.3, "spread": 0.3}}, "in_r²SCAN": {"start's_distance_from_the_void_Å": 0.3, "at_the_start": {"neighbours": {"N": {"count": 2, "shortest_Å": 2.25, "mean_Å": 2.34}, "Ti": {"count": 8, "shortest_Å": 2.66, "mean_Å": 2.99}}, "charge_e": -0.37, "volume_Å³": 21.4, "moment_μB": 0.0}, "host_atoms_displaced_over_1_Å_at_the_start": {}, "rise_in_the_cell's_pressure_on_insertion_GPa": 0.25, "estimated_change_at_a_relaxed_volume_eV": {"solution_energy": 0.0, "barrier": -0.02}, "at_the_top": {"neighbours": {"C": {"count": 2, "shortest_Å": 2.22, "mean_Å": 2.34}, "N": {"count": 2, "shortest_Å": 2.11, "mean_Å": 2.3}, "Ti": {"count": 3, "shortest_Å": 2.7, "mean_Å": 2.74}}, "charge_e": 0.18, "volume_Å³": 20.3, "moment_μB": 0.0, "atoms_near": "N 1.98 -0.01 0.71; C -1.67 -0.17 -1.46; C -1.50 1.30 -1.45; N -0.70 -0.76 -2.27; N -0.93 -1.97 1.33; Ti 2.18 1.08 -1.18; Ti 1.15 -1.11 2.19; Ti -1.66 -0.08 2.24; N -1.45 1.76 1.76; N -2.78 -0.89 -1.01; N 1.23 2.82 -0.58; N 2.42 -0.61 -2.20; N -0.07 -0.10 3.33; C -2.06 2.50 -0.98; Ti -1.84 -2.91 -0.25; N 0.71 1.59 -3.07; Ti -0.22 2.94 -1.95"}, "moving_most_across_the_top": "the guest", "at_the_end": {"neighbours": {"N": {"count": 3, "shortest_Å": 2.11, "mean_Å": 2.21}, "Ti": {"count": 5, "shortest_Å": 2.67, "mean_Å": 2.91}}, "charge_e": 0.19, "volume_Å³": 19.1, "moment_μB": 0.0}, "jump_Å": 3.5, "neighbours_left_behind": 8, "other_atoms_that_moved_over_1_Å": [], "band": [[0.0, 0.0], [0.6, 0.38], [1.2, 0.53], [1.8, 0.59], [2.3, 0.66], [2.9, 0.51], [3.3, 0.31], [3.5, 0.25]], "other_bands'_tops_eV": ["2.24", "2.41 (unfinished)", "4.91 (unfinished)"], "proposed_paths_that_gave_no_band": 1, "moved_with_spin": false, "rise_in_the_cell's_pressure_from_start_to_top_GPa": 0.72}}, {"cell": 3, "doubts": ["Some of these results are doubtful; see the notes after them."], "solution_energy_eV": {"r²SCAN": 1.01, "PBEsol": 0.74, "RPBE": 1.19}, "barrier_eV": {"r²SCAN": 0.92, "PBEsol": 0.89, "RPBE": 0.77}, "top_over_the_element_eV": {"r²SCAN": 1.94, "PBEsol": 1.63, "RPBE": 1.96}, "end_over_start_eV": {"r²SCAN": 0.45, "PBEsol": 0.42, "RPBE": 0.45}, "log10_of_the_hop's_rate_per_s": {"100 °C": {"r²SCAN": 0.4, "PBEsol": 0.8, "RPBE": 2.5, "spread": 2.1}, "400 °C": {"r²SCAN": 6.2, "PBEsol": 6.5, "RPBE": 7.4, "spread": 1.2}}, "in_r²SCAN": {"start's_distance_from_the_void_Å": 1.0, "at_the_start": {"neighbours": {"C": {"count": 1, "shortest_Å": 2.24, "mean_Å": 2.24}, "Ti": {"count": 7, "shortest_Å": 2.81, "mean_Å": 2.99}}, "charge_e": -0.81, "volume_Å³": 25.8, "moment_μB": 0.0}, "host_atoms_displaced_over_1_Å_at_the_start": {"N": 2, "Ti": 1}, "rise_in_the_cell's_pressure_on_insertion_GPa": 0.4, "estimated_change_at_a_relaxed_volume_eV": {"solution_energy": 0.0, "barrier": -0.02}, "at_the_top": {"neighbours": {"C": {"count": 1, "shortest_Å": 2.47, "mean_Å": 2.47}, "Ti": {"count": 6, "shortest_Å": 2.71, "mean_Å": 2.93}}, "charge_e": -0.84, "volume_Å³": 27.2, "moment_μB": 0.0}, "moving_most_across_the_top": "Ti, 2.7 Å from the guest", "at_the_end": {"neighbours": {"N": {"count": 1, "shortest_Å": 2.25, "mean_Å": 2.25}, "Ti": {"count": 6, "shortest_Å": 2.65, "mean_Å": 2.92}}, "charge_e": -0.71, "volume_Å³": 27.7, "moment_μB": 0.0}, "jump_Å": 1.94, "neighbours_left_behind": 3, "other_atoms_that_moved_over_1_Å": ["Ti 1.5", "N 1.4"], "band": [[0.0, 0.0], [0.1, 0.12], [0.1, 0.4], [0.2, 0.93], [0.3, 0.64], [0.6, 0.64], [1.3, 0.8], [1.7, 0.68], [1.9, 0.54]], "other_bands'_tops_eV": ["0.93", "2.93 (unfinished)"], "moved_with_spin": false, "rise_in_the_cell's_pressure_from_start_to_top_GPa": 0.57}, "notes_on_the_results": {"doubts": ["The motion across the top is chiefly that of other atoms, so the barrier of the hopping atom's own step may differ."]}}, {"cell": 3, "solution_energy_eV": {"r²SCAN": 1.78, "PBEsol": 1.4, "RPBE": 1.62}, "barrier_eV": {"PBEsol": 0.49, "RPBE": 0.56}, "top_over_the_element_eV": {"r²SCAN": 2.47, "PBEsol": 1.89, "RPBE": 2.18}, "end_over_start_eV": {"r²SCAN": -0.02, "PBEsol": -0.05, "RPBE": 0.02}, "log10_of_the_hop's_rate_per_s": {"100 °C": {"r²SCAN": 3.6, "PBEsol": 6.3, "RPBE": 5.3, "spread": 2.7}, "400 °C": {"r²SCAN": 8.0, "PBEsol": 9.5, "RPBE": 9.0, "spread": 1.5}}, "in_r²SCAN": {"start's_distance_from_the_void_Å": 1.9, "at_the_start": {"neighbours": {"N": {"count": 2, "shortest_Å": 2.04, "mean_Å": 2.06}, "Ti": {"count": 7, "shortest_Å": 2.81, "mean_Å": 3.13}}, "charge_e": 0.14, "volume_Å³": 22.5, "moment_μB": 0.0, "atoms_near": "N -0.63 -1.12 1.58; N 1.11 0.96 -1.48; Ti 2.68 0.84 -0.13; C -1.59 -0.63 2.40; Ti 1.32 -1.39 2.23; N 0.14 -2.20 -1.97; Ti 1.59 -0.93 -2.46; Ti 0.74 2.91 -0.74; C -2.79 1.39 -0.13; N 1.56 -2.62 0.81; N 1.99 2.27 1.05; Ti -1.68 -1.60 -2.30; N -1.50 0.62 2.93; Ti -1.90 2.20 1.70; Ti -0.26 1.21 -3.14; N 3.00 -0.33 1.51; N -1.83 0.20 -2.85; N -3.25 0.77 0.93; N -0.63 3.38 0.57"}, "host_atoms_displaced_over_1_Å_at_the_start": {"Ti": 3}, "rise_in_the_cell's_pressure_on_insertion_GPa": 2.24, "estimated_change_at_a_relaxed_volume_eV": {"solution_energy": -0.13, "barrier": -0.02}, "at_the_top": {"neighbours": {"N": {"count": 3, "shortest_Å": 2.07, "mean_Å": 2.25}, "Ti": {"count": 4, "shortest_Å": 2.93, "mean_Å": 3.02}}, "charge_e": 0.25, "volume_Å³": 23.1, "moment_μB": 0.0, "atoms_near": "N -0.41 -0.42 1.99; N 0.09 -0.95 -1.97; N 1.25 1.69 -1.35; N 1.66 -1.88 0.94; Ti -1.79 -0.72 -2.21; Ti 1.75 0.01 -2.38; C -1.45 0.12 2.67; Ti 1.53 -0.77 2.52; Ti 2.74 1.51 0.05; C 2.02 -2.77 0.06; C -2.74 2.09 0.04; N -1.91 1.08 -2.72; N -3.08 -1.34 -1.02; Ti -1.00 -2.39 2.38; Ti 0.79 3.40 -0.49; N 3.07 0.35 1.71; Ti -0.26 1.96 -2.93; N 3.38 -0.15 -1.16"}, "moving_most_across_the_top": "the guest", "at_the_end": {"neighbours": {"N": {"count": 2, "shortest_Å": 2.24, "mean_Å": 2.32}, "Ti": {"count": 5, "shortest_Å": 2.59, "mean_Å": 2.77}}, "charge_e": -0.41, "volume_Å³": 23.3, "moment_μB": 0.0}, "jump_Å": 2.42, "neighbours_left_behind": 8, "other_atoms_that_moved_over_1_Å": ["N 1.5"], "band": [[0.0, 0.0], [0.1, 0.2], [0.1, 0.4], [0.1, 0.19], [0.8, 0.74], [1.5, 0.53], [2.4, 0.0]], "other_bands'_tops_eV": ["0.74", "0.74", "0.96", "1.31 (unfinished)"], "moved_with_spin": false, "rise_in_the_cell's_pressure_from_start_to_top_GPa": 0.14}}], "run_times": ["a search for paths on the learned potential PET-MAD-S 1.6 (121 atoms): 3,549 s on 16 vCPUs (AMD EPYC).", "r²SCAN relaxations and elastic bands in our DFT code, for a guest in a void, 10 runs (121 atoms): 477 to 4,148 s each on 16 vCPUs (AMD EPYC, AMD EPYC 9755, Intel Xeon, Intel Xeon 6975P-C).", "searches for saddles and their ends with a learned potential, and not DFT, 10 runs (121 atoms): 36 to 129 s each on one shared H100.", "r²SCAN relaxations and elastic bands in our DFT code, for a guest in a void, 14 runs (121 atoms): 15 to 89 s each on one H100.", "a search for paths on the learned potential PET-MAD-S 1.6, 6 runs (121 atoms): 1,765 to 4,024 s each on 4 vCPUs (AMD EPYC).", "searches for lower electronic states, and single points in r²SCAN, PBEsol and RPBE, in our DFT code, 8 runs (120 to 121 atoms): 28 to 110 s each on one H100.", "r²SCAN relaxation of an element's crystal in our DFT code (1 atoms): 7 s on 8 vCPUs (AMD EPYC).", "PBEsol relaxation of an element's crystal in our DFT code (1 atoms): 7 s on 8 vCPUs (AMD EPYC).", "RPBE relaxation of an element's crystal in our DFT code (1 atoms): 7 s on 8 vCPUs (AMD EPYC).", "searches for lower electronic states, and single points in r²SCAN, PBEsol and RPBE, in our DFT code, 3 runs (120 atoms): 31 to 37 s each on one H200."]}